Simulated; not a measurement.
{"formula": "La2CuNpS5", "space_group": "Cmc2_1", "property": "magnetic ground state among collinear orders", "method": {"name": "r²SCAN", "program": "dft", "known_error": "On compounds of Ce, Yb and the actinides in our tests, it told rightly whether a magnet has a net moment or is an antiferromagnet in 29 of 41, and gave moments to 30 of 43 that have no magnetic order."}, "notes": ["The moments are spins alone, and a site's is that within a sphere whose radius is about 0.4 of its atom's shortest bond.", "The values with spin–orbit coupling rest on a further run, with no atom moved and the spins started along c. All the others leave it out. A small change in an actinide's spin doesn't show that the coupling matters little.", "The polarisation is averaged over about 0.1 eV.", "A partly filled 5f shell has several states in r²SCAN, and a calculation can end in one that is up to 0.1 eV per atom above the lowest, with another gap and another ranking of the magnetic orders.", "The moments on neptunium are the spins alone, without the orbital moment, which opposes the spin and is usually as large or larger. The real moments on neptunium, and their order, may be quite different, or they may vanish.", "r²SCAN can give a metal moments that are too large, or that the real one lacks, and can choose the wrong order."], "caution": "Some of these results are doubtful; see the notes after them.", "structure": {"cell": {"a": 3.993, "b": 16.68, "c": 12.195}, "sites": [["La", "4a", 0, 0.1139, 0], ["La", "4a", 0, 0.1192, 0.3465], ["Cu", "4a", 0, 0.4516, 0.2711], ["Np", "4a", 0, 0.1781, 0.6655], ["S", "4a", 0, 0.0146, 0.6846], ["S", "4a", 0, 0.2994, 0.0056], ["S", "4a", 0, 0.3152, 0.3279], ["S", "4a", 0, 0.3451, 0.6728], ["S", "4a", 0, 0.4926, 0.9411]], "relaxed_in": "r²SCAN", "starting_structure": "a calculated one from the Alexandria database"}, "values": {"magnetic_order": "ferromagnetic", "kind_of_order_is_decided_in_this_method": false, "net_moment_μB_per_formula_unit": 3.95, "magnetisation_T": 0.23, "site_moments_μB": {"Np": 3.54}, "spin_polarisation_at_fermi_level_percent": 66, "with_spin_orbit": {"sizes_of_spin_moments_μB": {"Np": 3.36}, "net_spin_moment_μB_per_formula_unit": 3.79}, "without_it_on_the_same_k_points": {"sizes_of_spin_moments_μB": {"Np": 3.54}, "net_spin_moment_μB_per_formula_unit": 3.97}, "list_of_orders": [{"order": "spins opposed in none of the Np–Np pairs at 3.99 Å, none at 6.85 Å and all at 8.51 Å", "energy_meV_per_magnetic_atom": -0.6}, {"order": "spins opposed in none of the Np–Np pairs at 3.99 Å, half at 6.85 Å and half at 8.51 Å", "energy_meV_per_magnetic_atom": -0.5}, {"order": "parallel spins", "energy_meV_per_magnetic_atom": 0}, {"order": "spins opposed in none of the Np–Np pairs at 3.99 Å, all at 6.85 Å and all at 8.51 Å", "energy_meV_per_magnetic_atom": 0.8}, {"order": "spins opposed in all of the Np–Np pairs at 3.99 Å, half at 6.85 Å and all at 8.51 Å", "energy_meV_per_magnetic_atom": 22}]}, "ground_state": {"method": "r²SCAN", "program": "dft", "energy_above_hull_meV_per_atom": 36}, "notes_on_the_results": {"notes": ["By their coarse meshes of k-points, the list's energies can be several meV off.", "The magnetic order is undecided, since the lowest states are too close to rank with confidence. One of them has opposed spins and no net moment, and the values are for another.", "This is the lowest state found from nine collinear starts. The list's distances and energies, per Np, are from rougher runs with fewer k-points, on the structure relaxed from parallel spins. With the full k-points, and relaxed only where that promised a gain, the best other state lies within 0.1 meV per Np of it. The list leaves out further states, from +0.9 up.", "It isn't a half-metal: the minority spin has a gap of 0.15 eV, but the Fermi level lies 0.20 eV above it. r²SCAN puts the filled 5f levels of neptunium too high and the empty ones too low, which can close a gap, and then makes its magnetic order and spin polarisation unreliable."]}}